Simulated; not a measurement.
{"material": "amorphous SiO₂/largely crystalline HfO₂ with an oxide layer of 75% Sr and 25% Sn", "family": "dipole layers between amorphous silica and largely crystalline hafnia", "design": {"dopant": "Sr", "codopant": "Sn", "share": 25}, "added_cations_1e14_per_cm2": {"Sn": 1.81, "Sr": 5.44}, "method": "Learned potentials made this structure. NEP89 quenched the two films, and PET-MAD relaxed them, and then, with every mass set to 25 u, melted the middle of the stack at 5000 K, held it at 3200 K for 4.5 ps, cooled it to 1400 K in 9 ps and then to 100 K, and relaxed it. r²SCAN at 500 eV (PAW, Γ point, dipole correction) then relaxed it for up to 12 steps, towards 0.12 eV/Å. Atoms tagged 0 stayed where the potentials put them, and those tagged 2 moved as one body. The undoped stacks' and crystalline oxides' values were calculated beforehand in the DFT code, with the same PAW files. A threshold shift is the vacuum step of a blank, which is the same stack with a layer of HfO₂, less this stack's.", "check_against_measurements": "This method missed its check: for six elements, differences between mean shifts were 0.32 V off, where 0.25 was allowed and predicting no change gives 0.44. That supports a large change's direction, and not its size. The other quantities are unchecked. No measured shift was compared for Sn. Measured with Sr alone, in other stacks: the most negative of five caps of unknown dose (Kirsch et al., Applied Physics Letters, 2008), whose shifts were 0.25 to 0.6 V in size (Sivasubramani et al., VLSI Symposium 2007).", "limits": "There is no silicon channel, gate metal or fixed charge, and the layer was put at the interface by hand. The potentials have no explicit long-range electrostatics. PET-MAD's energies favour large dipoles more than r²SCAN's do, so it probably exaggerates differences between layers. The slab's free faces can set its gap. The melt's height is fixed by an assumed volume for each oxide, which the added thickness mostly repeats.", "note": "This is one small glass. Its step scatters from glass to glass by 0.6 to 1.2 V, depending on the layer, so only the mean of many is a prediction. A state's shares are as the DFT code divides it among the atoms, and another division would give other shares.", "zero_of_the_shifts": "The blank only adds HfO₂ to HfO₂, which should shift nothing, yet its vacuum step lies 0.26 ± 0.05 V from that of the stack with no layer, for an unknown cause. So the zero of these shifts is unsure by about that much, and those from the blank were mostly more negative than the measured ones.", "threshold_shift_of_all_cells_V": {"mean": -0.89, "standard_error": 0.088, "cells": 121, "mean_from_the_stack_with_no_layer": -0.623}, "r2SCAN": {"vacuum_step_hafnia_less_silica_eV": 0.159, "slab_gap_eV": 3.301, "highest_filled_state_shares": {"O": 0.94, "Si": 0.0, "Hf": 0.06, "Sr": 0.0, "Sn": 0.0}, "lowest_empty_state_shares": {"O": 0.6, "Si": 0.17, "Hf": 0.02, "Sr": 0.04, "Sn": 0.17}, "threshold_shift_V": -1.425, "largest_force_left_eV_per_angstrom": 0.111, "dopants": {"Sn": {"effective_coordination_number": 4.39, "oxygen_bond_angstrom": 2.0, "share_of_its_oxygens_on_Si": 0.22, "share_of_its_oxygens_on_Hf": 0.56}, "Sr": {"effective_coordination_number": 5.88, "oxygen_bond_angstrom": 2.539, "share_of_its_oxygens_on_Si": 0.62, "share_of_its_oxygens_on_Hf": 0.41}}, "Si_O_Si_bridges": 43, "oxygens_on_one_Si": 10, "O_O_bonds": 0}, "structure_from_the_learned_potentials": {"cell_angstrom": [10.5, 10.5, 29.0], "elements": "O O Si O O O O O O Si Si O Si Si Si O O O Si O O O Si O O O Si Si O O Si O O O Si O Si O O Si O O O O O Si O Si O Si Si O O Si Si Si O O O O O Si O O O O Si Si O O O O Hf O O Hf Hf O O Hf O O O Hf O O O O O O O O O Hf O O O Hf Hf O O Hf O Hf O O Hf O Hf O Hf O O O Hf O Hf Hf O O O O O Hf Hf O Hf Hf Hf Hf O O O O O O Hf O O O O Hf O O Sr Sr Sr O O O O O O O Sn Sr O O Sr O Sn Sr", "tags": "011110111000001011111011111000010110111000100010011000110110111011010101211221211111222112112222112221111222212121111222221121121111112211222222111111111111111111", "positions_angstrom": [[4.499, 5.243, 8.091], [1.842, 2.719, 9.966], [4.678, 1.845, 12.963], [4.74, 0.222, 12.944], [5.753, 5.488, 13.094], [5.368, 9.921, 7.921], [0.75, 5.558, 15.46], [8.739, 0.343, 10.161], [0.505, 7.334, 8.719], [0.792, 3.009, 8.742], [7.914, 2.068, 6.467], [8.447, 5.785, 8.601], [2.76, 0.124, 5.727], [0.438, 2.083, 5.957], [9.485, 6.872, 9.279], [2.792, 8.955, 5.314], [2.314, 8.947, 12.902], [8.724, 8.317, 9.396], [9.819, 7.126, 12.195], [9.64, 6.301, 10.802], [0.53, 9.553, 9.988], [0.823, 3.657, 5.572], [5.065, 6.634, 12.233], [6.014, 1.21, 9.913], [9.514, 8.733, 11.872], [8.001, 2.722, 10.984], [2.606, 3.428, 11.252], [3.788, 9.513, 8.114], [1.086, 4.467, 8.023], [6.609, 2.054, 5.462], [2.963, 7.455, 6.144], [5.227, 6.382, 10.573], [4.731, 3.863, 5.837], [3.412, 4.596, 10.498], [4.758, 5.067, 9.728], [4.02, 1.155, 5.308], [2.201, 7.477, 12.406], [2.005, 7.343, 10.763], [7.186, 9.966, 13.767], [8.201, 5.135, 7.144], [9.337, 1.757, 5.714], [6.716, 5.608, 6.575], [10.286, 1.453, 11.866], [8.079, 3.522, 7.171], [2.84, 0.066, 7.346], [6.01, 0.874, 8.337], [5.867, 3.872, 9.942], [5.057, 2.26, 5.995], [9.622, 5.495, 6.373], [9.33, 1.813, 10.671], [6.417, 2.568, 10.716], [3.342, 8.028, 7.621], [1.396, 0.926, 5.267], [5.08, 5.308, 6.562], [1.573, 8.328, 9.602], [5.708, 9.479, 13.546], [7.493, 1.018, 7.658], [3.594, 2.204, 11.743], [0.749, 6.851, 12.878], [1.676, 6.366, 6.161], [3.467, 6.481, 12.647], [4.202, 7.933, 15.83], [9.886, 2.788, 9.486], [4.261, 6.503, 5.764], [2.953, 9.347, 9.531], [5.523, 8.17, 12.56], [0.707, 5.04, 6.511], [9.431, 9.419, 10.358], [0.707, 1.94, 7.539], [1.802, 3.835, 12.602], [5.08, 1.998, 7.608], [4.883, 9.152, 14.982], [8.964, 4.808, 22.194], [7.355, 5.905, 18.76], [0.596, 8.384, 18.109], [3.712, 2.221, 23.3], [7.212, 2.222, 23.302], [1.522, 2.376, 19.553], [5.461, 6.17, 23.675], [3.702, 9.138, 19.164], [2.354, 10.246, 20.129], [2.916, 7.236, 15.145], [8.115, 4.99, 15.464], [9.238, 8.916, 17.484], [0.208, 8.944, 21.918], [8.965, 3.366, 23.724], [3.712, 8.944, 21.915], [6.527, 3.931, 17.359], [9.155, 0.067, 16.535], [3.716, 6.222, 21.716], [7.998, 2.039, 18.693], [2.486, 7.522, 19.624], [7.206, 8.942, 21.917], [8.957, 10.056, 22.201], [7.21, 6.224, 21.716], [8.958, 0.922, 23.674], [1.838, 5.097, 20.072], [0.532, 6.914, 19.668], [5.46, 10.06, 22.204], [7.216, 3.694, 21.908], [1.961, 3.363, 23.718], [9.975, 2.206, 19.724], [0.428, 5.792, 18.041], [1.548, 7.1, 16.703], [8.906, 3.923, 20.156], [0.212, 6.224, 21.715], [5.465, 4.81, 22.193], [5.461, 0.925, 23.681], [0.209, 7.467, 23.304], [9.029, 0.251, 20.11], [3.71, 7.468, 23.304], [6.01, 2.502, 12.287], [8.956, 8.612, 23.729], [5.408, 4.842, 20.154], [6.924, 3.75, 19.322], [5.399, 9.93, 20.155], [7.113, 7.552, 19.809], [0.21, 2.22, 23.298], [1.96, 6.168, 23.671], [3.714, 3.692, 21.906], [1.96, 0.921, 23.671], [0.208, 0.973, 21.715], [10.456, 8.178, 15.639], [7.079, 0.521, 19.585], [7.207, 7.468, 23.305], [5.682, 2.131, 19.759], [1.601, 3.946, 17.983], [1.96, 10.055, 22.199], [6.885, 5.827, 16.817], [3.707, 5.765, 19.423], [3.429, 8.582, 17.127], [3.853, 0.539, 18.169], [10.323, 2.932, 17.881], [3.523, 3.587, 18.702], [3.718, 0.973, 21.717], [1.96, 8.611, 23.727], [3.528, 1.769, 19.657], [2.934, 5.725, 17.495], [7.208, 0.974, 21.718], [0.212, 3.693, 21.904], [5.457, 8.615, 23.733], [1.964, 4.807, 22.193], [8.961, 6.17, 23.673], [5.463, 3.368, 23.719], [9.595, 10.348, 14.114], [1.977, 0.346, 11.743], [7.799, 4.257, 13.114], [9.564, 2.893, 14.29], [7.375, 9.198, 18.572], [5.269, 6.725, 16.083], [5.074, 7.414, 19.297], [2.051, 3.209, 16.027], [1.477, 1.011, 14.144], [8.23, 7.37, 16.552], [0.993, 2.9, 14.306], [8.481, 2.503, 16.41], [4.372, 2.471, 14.374], [9.128, 7.65, 19.776], [3.246, 0.727, 15.808], [8.783, 6.576, 13.298], [9.513, 6.442, 15.188], [3.73, 4.892, 14.828]]}, "structure_after_r2SCAN": {"cell_angstrom": [10.5, 10.5, 29.0], "elements": "O O Si O O O O O O Si Si O Si Si Si O O O Si O O O Si O O O Si Si O O Si O O O Si O Si O O Si O O O O O Si O Si O Si Si O O Si Si Si O O O O O Si O O O O Si Si O O O O Hf O O Hf Hf O O Hf O O O Hf O O O O O O O O O Hf O O O Hf Hf O O Hf O Hf O O Hf O Hf O Hf O O O Hf O Hf Hf O O O O O Hf Hf O Hf Hf Hf Hf O O O O O O Hf O O O O Hf O O Sr Sr Sr O O O O O O O Sn Sr O O Sr O Sn Sr", "tags": "011110111000001011111011111000010110111000100010011000110110111011010101211221211111222112112222112221111222212121111222221121121111112211222222111111111111111111", "positions_angstrom": [[4.499, 5.243, 8.091], [1.829, 2.705, 9.945], [4.597, 1.97, 12.935], [4.567, 0.35, 12.839], [5.628, 5.578, 13.088], [5.368, 9.921, 7.921], [0.466, 5.726, 15.342], [8.687, 0.41, 10.03], [0.475, 7.378, 8.667], [0.792, 3.009, 8.742], [7.914, 2.068, 6.467], [8.447, 5.785, 8.601], [2.76, 0.124, 5.727], [0.438, 2.083, 5.957], [9.46, 6.924, 9.242], [2.792, 8.955, 5.314], [2.3, 9.055, 12.756], [8.692, 8.37, 9.302], [9.727, 7.256, 12.152], [9.59, 6.396, 10.773], [0.489, 9.621, 9.899], [0.823, 3.657, 5.572], [4.939, 6.708, 12.216], [5.954, 1.218, 9.908], [9.429, 8.85, 11.779], [7.922, 2.781, 10.867], [2.507, 3.534, 11.216], [3.788, 9.513, 8.114], [1.086, 4.467, 8.023], [6.609, 2.054, 5.462], [2.963, 7.455, 6.144], [5.146, 6.428, 10.561], [4.731, 3.863, 5.837], [3.268, 4.702, 10.42], [4.673, 5.111, 9.732], [4.02, 1.155, 5.308], [2.11, 7.558, 12.38], [1.904, 7.371, 10.734], [6.971, 10.083, 13.69], [8.201, 5.135, 7.144], [9.337, 1.757, 5.714], [6.716, 5.608, 6.575], [10.175, 1.491, 11.793], [8.079, 3.522, 7.171], [2.84, 0.066, 7.346], [6.01, 0.874, 8.337], [5.743, 3.892, 9.973], [5.057, 2.26, 5.995], [9.622, 5.495, 6.373], [9.249, 1.868, 10.589], [6.334, 2.586, 10.704], [3.342, 8.028, 7.621], [1.396, 0.926, 5.267], [5.08, 5.308, 6.562], [1.525, 8.376, 9.58], [5.499, 9.593, 13.46], [7.493, 1.018, 7.658], [3.547, 2.383, 11.724], [0.641, 6.998, 12.851], [1.676, 6.366, 6.161], [3.345, 6.52, 12.608], [3.851, 8.122, 15.658], [9.858, 2.852, 9.439], [4.261, 6.503, 5.764], [2.929, 9.359, 9.512], [5.346, 8.263, 12.499], [0.707, 5.04, 6.511], [9.385, 9.494, 10.258], [0.707, 1.94, 7.539], [1.61, 3.921, 12.498], [5.08, 1.998, 7.608], [4.623, 9.319, 14.868], [8.505, 5.068, 21.972], [6.913, 6.119, 18.547], [0.198, 8.65, 17.932], [3.254, 2.481, 23.077], [6.754, 2.482, 23.079], [1.066, 2.631, 19.343], [5.002, 6.43, 23.452], [3.268, 9.38, 18.984], [1.904, 10.503, 19.906], [2.582, 7.418, 14.959], [7.832, 5.142, 15.32], [8.81, 9.128, 17.37], [-0.25, 9.204, 21.696], [8.506, 3.625, 23.501], [3.253, 9.203, 21.692], [6.077, 4.142, 17.124], [8.78, 0.269, 16.404], [3.257, 6.482, 21.493], [7.558, 2.274, 18.466], [2.05, 7.751, 19.372], [6.748, 9.202, 21.694], [8.498, 10.316, 21.979], [6.751, 6.483, 21.493], [8.499, 1.182, 23.451], [1.381, 5.345, 19.846], [0.097, 7.163, 19.466], [5.001, 10.32, 21.982], [6.758, 3.953, 21.685], [1.502, 3.623, 23.495], [9.531, 2.438, 19.484], [-0.0, 6.064, 17.83], [1.208, 7.367, 16.558], [8.457, 4.15, 19.927], [-0.246, 6.484, 21.492], [5.006, 5.07, 21.97], [5.002, 1.185, 23.458], [-0.25, 7.727, 23.082], [8.576, 0.459, 19.874], [3.252, 7.728, 23.082], [5.986, 2.535, 12.285], [8.497, 8.871, 23.506], [4.977, 5.093, 19.937], [6.476, 3.976, 19.098], [4.953, 10.177, 19.947], [6.652, 7.769, 19.605], [-0.248, 2.48, 23.075], [1.501, 6.428, 23.448], [3.256, 3.952, 21.683], [1.502, 1.181, 23.448], [-0.251, 1.233, 21.492], [10.122, 8.37, 15.462], [6.629, 0.754, 19.357], [6.748, 7.727, 23.083], [5.237, 2.369, 19.544], [1.163, 4.189, 17.784], [1.501, 10.315, 21.976], [6.535, 6.011, 16.603], [3.278, 5.992, 19.225], [3.042, 8.8, 16.922], [3.456, 0.762, 17.995], [9.892, 3.18, 17.638], [3.085, 3.822, 18.509], [3.259, 1.233, 21.494], [1.501, 8.871, 23.504], [3.082, 2.01, 19.464], [2.534, 5.928, 17.292], [6.749, 1.233, 21.495], [-0.246, 3.953, 21.681], [4.999, 8.874, 23.51], [1.505, 5.067, 21.97], [8.502, 6.43, 23.45], [5.004, 3.627, 23.496], [9.364, 10.46, 14.032], [1.903, 0.481, 11.713], [7.698, 4.444, 12.935], [9.301, 2.994, 14.11], [6.904, 9.424, 18.357], [4.907, 6.917, 15.942], [4.63, 7.658, 19.091], [1.759, 3.368, 15.863], [1.269, 1.141, 14.045], [7.886, 7.559, 16.388], [0.722, 3.009, 14.178], [8.061, 2.662, 16.183], [4.281, 2.605, 14.337], [8.676, 7.91, 19.492], [3.039, 0.913, 15.676], [8.627, 6.736, 13.19], [9.22, 6.591, 15.129], [3.437, 5.016, 14.856]]}, "run_times": ["melt and quench of 2 cells with the learned potential PET-MAD, 64 runs (162 atoms): 2,131 to 4,715 s each on 4 vCPUs (AMD EPYC, Intel Xeon).", "r²SCAN relaxation, 127 runs (162 atoms): 116 to 2,075 s each on 16 vCPUs (AMD EPYC, Intel Xeon).", "HSE06 single point, 3 runs (162 atoms): 518 to 958 s each on 16 vCPUs (AMD EPYC)."]}